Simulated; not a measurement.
{"formula": "GaAl3N4", "space_group": "Pmn2_1", "property": "core-level binding energy in X-ray photoemission", "of": {"line": "Ga 2p3/2"}, "method": {"name": "HSE06 without the valence electrons' spin–orbit coupling, with a core electron taken out of one atom in a supercell of 64 atoms, and the valence electrons relaxed (ΔSCF)", "program": "dft", "known_error": "In our tests without moments, this calculation in HSE06 put 15 measured lines of elements past Ti too low by 0.4 to 2.8 eV, so only differences between one element's crystals should be set against measurements."}, "notes": ["The hole leaves the supercell charged. The DFT code adds 0.53 eV for its periodic images, with the electrons' permittivity of 4.4 to 4.6 that it gives in r²SCAN.", "Counted from the valence band's top, an energy tells as much of that top as of the atom's charge, and a spectrum that is counted from the Fermi level would lie higher.", "The energies are the calculation's own, with no measured line to set their scale. In the supercell, the DFT code's search for a lower state of the electrons was off. Satellites, vibrations and surfaces are left out.", "The remaining notes are on the crystal's structure and ground state.", "The gap in r²SCAN is typically 20 to 30% too narrow, by our tests."], "values": {"binding_energy_from_the_valence_band_top_eV": 1112.06, "counted_from": "the valence band's top"}, "structure": {"cell": {"a": 6.248, "b": 5.41, "c": 5.039}, "sites": [["Ga", "2a", 0, 0.1661, 0], ["Al", "2a", 0, 0.8314, 0.4996], ["Al", "4b", 0.2499, 0.3339, 0.4995], ["N", "2a", 0, 0.1651, 0.3899], ["N", "2a", 0, 0.8248, 0.876], ["N", "4b", 0.2444, 0.6631, 0.3758]], "relaxed_in": "r²SCAN", "starting_structure": "a calculated one from the Alexandria database"}, "ground_state": {"method": "r²SCAN", "program": "dft", "energy_above_hull_meV_per_atom": 2, "magnetic_order": "none"}, "notes_on_the_results": {"notes": ["The same calculation in plain r²SCAN gives 1118.07 eV. Part of that difference is the core's own, and alike in all of the element's crystals."]}, "run_times": {"this_property": ["HSE06 single point (16 atoms, 32 k-points): 16 s on 16 vCPUs (AMD EPYC).", "r²SCAN DFPT permittivity and Born charges with their ground state (16 atoms, 54 k-points, further k-points of its own for the field's response): 11 s on 16 vCPUs (AMD EPYC).", "pydefect, image-charge correction: 2 s on 4 vCPUs (AMD EPYC).", "HSE06 ΔSCF core-level binding energy from a ground state and a spin-polarised core-hole run (64 atoms, 8 k-points): 10 min on 16 vCPUs (AMD EPYC).", "r²SCAN single point (16 atoms, 32 k-points): 8 s on 4 vCPUs (AMD EPYC).", "r²SCAN ΔSCF core-level binding energy from a ground state and a spin-polarised core-hole run (64 atoms, 8 k-points): 43 s on 16 vCPUs (AMD EPYC).", "Together these used 3.1 vCPU-hours."]}}